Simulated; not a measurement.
{"formula": "Ba3BiIr2O9", "space_group": "C2/c", "property": "a calculation that gave no result", "of": {"calculation": "magnetocrystalline anisotropy", "settings": {"functional": "r2SCAN", "self-consistent": false}}, "method": {"name": "magnetocrystalline anisotropy, for the crystal as relaxed in r²SCAN", "program": "dft"}, "notes": ["The remaining notes are on the crystal's structure and ground state.", "r²SCAN can choose the wrong magnetic order, or give one to a crystal that really has none."], "caution": "The crystal's structure or ground state is in some doubt; see the notes after the results.", "structure": {"cell": {"a": 5.988, "b": 10.214, "c": 14.777, "beta": 92.25}, "sites": [["Ba", "4e", 0, 0.0056, 0.25], ["Ba", "8f", 0.0077, 0.3338, 0.5931], ["Bi", "4a", 0, 0, 0], ["Ir", "8f", 0.0158, 0.3354, 0.1665], ["O", "4e", 0, 0.4931, 0.25], ["O", "8f", 0.0384, 0.1735, 0.0955], ["O", "8f", 0.1948, 0.4039, 0.4277], ["O", "8f", 0.232, 0.0928, 0.9], ["O", "8f", 0.2422, 0.2676, 0.2619]], "relaxed_in": "r²SCAN", "starting_structure": "a measured one from the Crystallography Open Database"}, "ground_state": {"method": "r²SCAN", "program": "dft", "energy_above_hull_meV_per_atom": 7, "magnetic_order": "antiferromagnetic"}, "notes_on_the_results": {"notes": ["The anisotropy is not settled, since second variation couldn't be solved, and self-consistent runs alone aren't made for an order of so low a symmetry. The finest k-mesh has 45 points, with a smearing of 0.05 eV.", "The remaining notes are on the crystal's structure and ground state.", "In r²SCAN, a gap as narrow as this crystal's is often half the real one, or less."]}, "run_times": {"this_calculation": ["r²SCAN single point with force-theorem magnetic anisotropy, stopped by an error (30 atoms, 45 k-points, spin-polarised): 2.4 min on 16 vCPUs (AMD EPYC).", "r²SCAN single point (30 atoms, 45 k-points, spin-polarised): 60 s on 16 vCPUs (AMD EPYC).", "pymatgen, Ewald sums of magnetic dipoles: 2 s on 4 vCPUs (AMD EPYC).", "Together these used 55 vCPU-minutes."]}}